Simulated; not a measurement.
{"material": "amorphous Ge₁₇Sb₈Se₇₅", "family": "infrared chalcogenide glasses", "design": {"base": "Se", "second": "Ge", "second_percent": 17, "third": "Sb", "third_percent": 8, "fourth": null, "fourth_percent": 0}, "nominal_atomic_percent": {"Ge": 17.0, "Sb": 8.0, "Se": 75.0}, "method": "A learned potential (a NEP) cooled 6 melts of about 100 atoms (starting temperature 1200 K) at 0.7 K/ps, under 0.3 GPa, and another, PET-MAD, annealed them. r²SCAN+rVV10 then relaxed each glass's atoms and volume at 0 K. The melts were cooled under a load, which was chosen to bring six trial glasses near their measured densities. So fast a quench leaves more disorder than a real glass has, and the composition may really crystallise or unmix. VASP then calculated the cells in r²SCAN+rVV10 at one k-point, without spin. A cell counts as relaxed if no force is over 0.15 eV/Å. A learned potential proposes how the ions follow a strain or a field, and directions in which it slides are pinned. That can leave one cell's modulus a fifth too high. The moduli are Voigt's averages, an upper bound. Neighbours are counted within 0.4 Å of the sum of their covalent radii but not across four-membered rings, and their means are over the atoms. The mean bond length averages each kind of bond's median. The formation energy is from the elements' crystals and molecules, whose runs had their own cutoff and k-meshes, with no correction. The electrons' responses are plain r²SCAN's. The spectrum is of independent electrons on a finer mesh, with the empty bands raised by HSE06's shift. Tauc's line is fitted where α is 100,000 to 400,000 per cm. The index is at 1550 nm, from that spectrum alone. The index leaves out the defects' absorption, below the Tauc gap or under 0.25 eV in r²SCAN. A nearly gapless cell's index can be a fifth from the others'.", "check_against_measurements": {"summary": "Against measurements on chalcogenide films and glasses, this method's mean error, and its root-mean-square error in a change, were: density 3% low and 4% (32 cases, and 1 with no value); Young's modulus 14% low and 20% (32 cases); index 7% high and 11% (18 cases); dielectric constant κ 4% high and 24% (8 cases, and 2 with no value); Tauc gap 22% low and 29% (27 cases). Over amorphous materials of all sorts, they were 1% high and 2% for 50 bond lengths, and 1% high and 13% for 53 coordination numbers. Between like materials the Tauc gap did no better than predicting no change. There were too few cases to judge dielectric constant κ. No formation energy or thermal conductivity was compared.", "properties": {"density": {"bar": "met", "least_change_taken_as_resolved": "10%"}, "Young's modulus": {"bar": "missed, with an error in a change of 20%, against a bar of 13% and 44% for predicting no change", "least_change_taken_as_resolved": "22%"}, "refractive index": {"bar": "missed, with an error in a change of 11%, against a bar of 3.5% and 22% for predicting no change", "least_change_taken_as_resolved": "13%"}, "mean bond length": {"bar": "missed, with an error in a change of 2.7% among films, against a bar of 2% and 22% for predicting no change", "least_change_taken_as_resolved": "4%"}, "mean coordination number": {"bar": "missed, with an error in a change of 13% (15% among films), against a bar of 10% and 69% for predicting no change", "least_change_taken_as_resolved": "17%"}}, "failed": {"Tauc gap, between like materials": "an error in a change of 29%, against a bar of 9% and 24% for predicting no change"}}, "remarks": ["Tauc's line is fitted to the cells' mean r²SCAN spectrum of independent electrons, raised by that much, where α is 100,000 to 400,000 cm⁻¹."], "density_g_per_cm3": {"mean": 4.417, "standard_error": 0.039, "cells": 6}, "youngs_modulus_gpa": {"mean": 14.9, "standard_error": 0.492, "cells": 6}, "refractive_index": {"mean": 2.633, "standard_error": 0.015, "cells": 4}, "static_dielectric_constant": {"mean": 10.366, "standard_error": 0.61, "cells": 2}, "tauc_gap_ev": {"mean": 1.662, "standard_error": 0.048, "cells": 4}, "mean_coordination": {"mean": 2.427, "standard_error": 0.004, "cells": 6}, "mean_bond_length_angstrom": {"mean": 2.425, "standard_error": 0.002, "cells": 6}, "formation_energy_ev_per_atom": {"mean": -0.122, "standard_error": 0.002, "cells": 6}, "reuss_lower_bound_on_youngs_modulus_gpa": 13.215, "neighbours": {"Ge": {"Se": {"number": 4.0, "median_distance_angstrom": 2.38}}, "Sb": {"Se": {"number": 3.062, "median_distance_angstrom": 2.632}}, "Se": {"Ge": {"number": 0.907, "median_distance_angstrom": 2.38}, "Sb": {"number": 0.327, "median_distance_angstrom": 2.632}, "Se": {"number": 0.769, "median_distance_angstrom": 2.357}}}, "spectrum": {"note": "Near and below the gap it includes the defect states that so fast a quench leaves.", "photon_energy_ev": [0.7, 1.2, 1.7, 2.2, 2.7, 3.2, 3.7, 4.2, 4.7], "epsilon_2": [3.339, 0.629, 0.401, 1.726, 4.356, 6.664, 7.52, 7.751, 7.38]}, "notes_on_the_results": {"remarks": ["Cell 2 gave no response to a field. Its gap in r²SCAN is under 0.25 eV, which is too narrow for a finite field.", "Cell 4 gave no response to a field. Its gap in r²SCAN is under 0.25 eV, which is too narrow for a finite field.", "HSE06's highest filled and lowest empty levels at Γ, which may be a defect's, lie 1.57, 0.13, 1.83, 0.16 eV apart in the cells. It puts the six levels on each side of the gap 0.53 eV further apart, on average, than r²SCAN does.", "The cells' own indices are 2.662, 2.590, 2.643, 2.638, and those cells' mean density is 4.438 g/cm³."]}, "run_times": ["melt and quench on a learned NEP in LAMMPS, and an anneal on PET-MAD-S 1.6, 6 runs (100 atoms): 1,163 to 1,284 s each on 4 vCPUs (AMD EPYC).", "r²SCAN+rVV10 relaxation in VASP, 6 runs (100 atoms): 815 to 2,652 s each on 16 vCPUs (AMD EPYC, Intel Xeon).", "r²SCAN response to a field in VASP, 2 runs (100 atoms): 1,518 to 2,499 s each on 16 vCPUs (AMD EPYC).", "r²SCAN+rVV10 force constants in VASP, 2 runs (100 atoms): 665 to 1,122 s each on 16 vCPUs (AMD EPYC).", "r²SCAN+rVV10 elastic constants in VASP, 6 runs (100 atoms): 716 to 1,911 s each on 16 vCPUs (AMD EPYC, Intel Xeon).", "HSE06 levels in VASP, 4 runs (100 atoms): 217 to 2,929 s each on 16 vCPUs (AMD EPYC, Intel Xeon).", "r²SCAN optical spectrum in VASP, 4 runs (100 atoms): 513 to 857 s each on 16 vCPUs (AMD EPYC).", "r²SCAN response to a field in VASP, with no result, 2 runs: 154 to 469 s each on 16 vCPUs (AMD EPYC, Intel Xeon)."]}